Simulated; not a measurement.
{"formula": "PbSe", "space_group": "Fm-3m", "property": "the cohesive energy, and the share of it that comes from correlation", "method": {"name": "AFQMC on cohesion, starting from the crystal as relaxed in r²SCAN+rVV10", "program": "Our DFT code; VASP 6.6.1", "as_run": ["Our DFT code calculated the energy by auxiliary-field quantum Monte Carlo (AFQMC) for the structure that r²SCAN+rVV10 relaxed, in a supercell of 8 atoms at one k-point, with a basis made from PBEsol's orbitals. VASP carried it to the infinite crystal by the random-phase approximation (RPA) on Hartree–Fock orbitals."], "by_quantity": ["cohesive energy: AFQMC"], "in_general": "Auxiliary-field quantum Monte Carlo (AFQMC), without a constraint, in a supercell of up to 168 electrons, carried to the infinite crystal by Hartree–Fock and the random-phase approximation (RPA). It leaves out vibrations and spin–orbit coupling. Our DFT code does the random walk, with harder atomic datasets than a ground state's, at their own cutoff. VASP gives Hartree–Fock and the RPA. Our own scripts choose the supercells, extrapolate in the basis and the k-mesh, and add the parts.", "caveats": ["The error is judged from tests against measurements, the walk's noise and the supercell's shape."]}, "notes": ["Our DFT code calculated the energy by auxiliary-field quantum Monte Carlo (AFQMC) for the structure that r²SCAN+rVV10 relaxed, in a supercell of 8 atoms at one k-point, with a basis made from PBEsol's orbitals. VASP carried it to the infinite crystal by the random-phase approximation (RPA) on Hartree–Fock orbitals.", "The error is judged from tests against measurements, the walk's noise and the supercell's shape. Much of it cancels between two forms of one formula, whose corrections have differed by about 0.02 eV per atom in our runs. The walk had 260 orbitals, and was carried to a complete basis by walking with more for each electron in a cell of 2 atoms."], "caution": "Some of these results are doubtful; see the notes after them.", "values": {"cohesive_energy_by_AFQMC_in_eV_per_atom": 3.56, "correction_by_AFQMC_to_the_cohesive_energy_in_eV_per_atom": -0.01, "share_of_the_cohesive_energy_that_comes_from_correlation_in_%": 56}, "structure": {"cell": {"a": 6.14}, "sites": [["Pb", "4a", 0, 0, 0], ["Se", "4b", 0.5, 0.5, 0.5]], "relaxed_in": "r²SCAN+rVV10", "starting_structure": "a measured one from the Crystallography Open Database"}, "notes_on_the_results": {"notes": ["Cohesive energy by AFQMC: 3.56 ± 0.14 eV per atom, from free atoms that are calculated in the same way, without zero-point motion.", "r²SCAN+rVV10 itself gives 3.57 eV per atom, so the correction by AFQMC is −0.01 ± 0.14.", "That correction is no more than its error, so it doesn't settle whether the two methods disagree.", "On the same structure, Hartree–Fock gives 1.57 eV per atom, and with the RPA's correlation on its orbitals it gives 3.09. The walk adds 0.47 to that, since the RPA overstates the free atoms' correlation more than the crystal's. So correlation gives 56 ± 2% of the cohesive energy.", "All of these leave out spin–orbit coupling, which lowers a free atom of Pb or Se. That would make a measured cohesive energy lower by up to 0.78 eV per atom, which the error doesn't include."], "on_the_method": {"uncertainty_of_the_calculation": {"cohesive energy": "0.14 eV per atom"}}}, "run_times": {"this_calculation": ["Our DFT code, PBEsol ground state (2 atoms, 4×4×4 k-mesh): 1 s on 4 vCPUs (Intel Xeon).", "Our DFT code, free-projection AFQMC energy with its PBEsol orbitals (8 atoms, 1 k-point, 80 correlated electrons, 260 orbitals, statistical error of 1.1 meV per atom): 39 min on 32 vCPUs (Intel Xeon).", "Our DFT code, free-projection AFQMC energy with its PBEsol orbitals, 3 runs (2 atoms, 1 k-point, 20 correlated electrons): from 64 s (65 orbitals, statistical error of 1.1 meV per atom) to 12 min (230 orbitals, statistical error of 1.4 meV per atom) on 16 vCPUs (Intel Xeon), summing to 16 min."]}}